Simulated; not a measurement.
{"formula": "Ti2Ir9Zn", "space_group": "P4/mmm", "property": "orbital make-up of the electronic states", "method": {"name": "r²SCAN, with Löwdin's projections of the states", "program": "our DFT code", "known_error": "In our tests on 61 crystals, our DFT code and VASP agreed within 0.05 eV on a centre and 1 point on a share nine times in ten, but another choice of orbitals often changes a share by 10 to 60% of itself, and typically moves a centre by 0.1 eV, or by 0.3 for an early metal's d and 0.7 for a metal's p."}, "notes": ["Our DFT code projects the states on free atoms' orbitals, made orthogonal by Löwdin's method, and our own script averages over energy, so counts and shares are approximate.", "A shell's centre is the mean energy of the middle 80% of its filled states, over all its element's atoms, and its marks are the means around their 10% and 90% points. Its count includes its share of the bonds, so a formally empty shell has one too.", "In our tests against measurement (in arXiv:1505.05245 and arXiv:2007.11150), r²SCAN put the d states of Zn and Cd 1.6 to 3.2 eV too high.", "Energies are from the Fermi level, and states are counted down to −12 eV, or −17 for Ti 3d and Zn 3d. A shell may have gaps between its marks, so its centre is a mean and needn't be a level. Weight in a distant band can pull a mark far out, and the centre too.", "Densities of states are of both spins, and are converged to about 5%, except beside narrow peaks and in dips. Those at the Fermi level are averaged over about 0.1 eV, so beside a steep edge they take in its tail.", "The rest of the states lies in shells that aren't named, such as most elements' outer s, or in no orbital, as between the atoms. Most metals' empty p shells aren't projected on, so their neighbours' counts and shares take in part of that weight.", "These states are calculated without spin–orbit coupling, which would split Ir 5d."], "structure": {"cell": {"a": 3.851, "c": 11.512}, "sites": [["Ti", "2g", 0, 0, 0.3297], ["Ir", "1c", 0.5, 0.5, 0], ["Ir", "2e", 0, 0.5, 0.5], ["Ir", "2h", 0.5, 0.5, 0.3344], ["Ir", "4i", 0, 0.5, 0.1676], ["Zn", "1a", 0, 0, 0]], "relaxed_in": "r²SCAN", "starting_structure": "a calculated one from the Alexandria database"}, "values": {"filled_shells": {"Ti 3d": {"electrons_per_atom": 2.8, "centre_eV": -2.65, "lower_mark_eV": -5.8, "upper_mark_eV": -0.5}, "Ir 5d": {"electrons_per_atom": 7.9, "centre_eV": -3.27, "lower_mark_eV": -5.9, "upper_mark_eV": -0.7}, "Zn 3d": {"electrons_per_atom": 10.0, "centre_eV": -7.2, "lower_mark_eV": -7.6, "upper_mark_eV": -5.7}}, "states_at_the_fermi_level_per_eV_per_atom": 0.97, "mean_states_per_eV_per_atom_in_ranges_from_the_fermi_level": {"−1.5 to 0 eV": 1.11, "−0.3 to 0 eV": 0.99, "0 to 0.3 eV": 0.74, "0 to 1.5 eV": 0.49}, "shares_at_the_fermi_level_percent": {"Ir 5d": 74, "Ti 3d": 11, "the rest": 15}, "states_at_the_fermi_level_per_eV_per_atom_of_its_element": {"Ti 3d": 0.61, "Ir 5d": 0.95, "Zn 3d": 0.048}}, "ground_state": {"method": "r²SCAN", "program": "our DFT code", "energy_above_hull_meV_per_atom": 55, "magnetic_order": "none"}, "notes_on_the_results": {"notes": ["Within 1.5 eV of the Fermi level the density of states, per eV and atom and averaged over about 0.1 eV, is highest (1.37) at −1.05 eV. Within 1.5 eV of the Fermi level it is lowest (0.32) at +0.95 eV."]}, "run_times": {"this_property": ["Our DFT code, r²SCAN single point with density of states (12 atoms, 243 k-points, 1,734-point k-mesh for the density of states): 18 s on 16 vCPUs (AMD EPYC)."]}}